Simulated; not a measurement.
{"formula": "AgMgNiF6", "space_group": "C2/c", "property": "phonon spectrum", "method": {"name": "harmonic phonons by finite displacements in r²SCAN+U", "program": "The DFT code for the forces and phonopy 4.13 for the interpolation, with our own scripts for the force constants and sums", "known_error": "In our tests of r²SCAN on magnetic insulators, mostly with a U, the highest optical frequency at Γ, without any longitudinal shift, was typically 1% from the measured one and at worst 35% (17 crystals), and the entropy, which lacks the spins' part, up to 22% too low (4)."}, "notes": ["The force constants are from frozen waves at 6 distinct wavevectors, on a superlattice that is at least 10 Å across.", "The LO–TO splitting is from Born charges and ε∞ found by perturbation theory with PBEsol+U, on the crystal as relaxed in PBEsol+U, with a U of 5 eV on Ag and 6.2 eV on Ni, so the longitudinal modes and the highest frequency are less sure than the rest.", "The optical frequencies at Γ are without the shift of the longitudinal modes.", "The sums over the modes are given whether or not the crystal survives to each temperature, and leave out anharmonicity, thermal expansion and the spins' part.", "The forces are those of its calculated ferrimagnetic order at 0 K.", "An instability between the calculated wavevectors could be missed, as could a weak one to a uniform strain.", "The Debye temperature is that of a Debye spectrum with the same mean frequency, and can lie far from the usual one, which rests on the sound waves.", "The dispersion's lines are in the reciprocal axes of the conventional cell, and run from Γ up to the wave that doubles the primitive cell. A point with * is interpolated, which is least sure for the lowest branches, and can make a real mode imaginary. At ζ = 0 the longitudinal modes have their shift for that direction.", "Wavevectors q are in the reciprocal axes of the conventional cell. After ≡ comes the shortest equivalent one.", "The remaining notes are on the crystal's structure and ground state.", "r²SCAN+U can choose the wrong magnetic order, or give one to a crystal that really has none."], "caution": "The crystal's structure or ground state is in some doubt; see the notes after the results.", "structure": {"cell": {"a": 5.15, "b": 9.064, "c": 9.491, "beta": 92.06}, "sites": [["Ag", "4a", 0, 0, 0], ["Mg", "4e", 0, 0.3154, 0.25], ["Ni", "4e", 0, 0.6491, 0.25], ["F", "8f", 0.1566, 0.4826, 0.3625], ["F", "8f", 0.1797, 0.1557, 0.366], ["F", "8f", 0.1903, 0.1999, 0.8585]], "relaxed_in": "r²SCAN+U (U = 2.4 eV on Ni)", "starting_structure": "a calculated one from the Alexandria database"}, "values": {"has_imaginary_modes": false, "highest_frequency_cm-1": 549, "optical_frequencies_at_gamma_cm-1": [76, 88, 100, 110, 116, 126, 132, 141, 155, 157, 163, 167, 176, 179, 198, 220, 221, 224, 229, 230, 240, 246, 255, 262, 294, 295, 297, 307, 312, 314, 319, 327, 327, 352, 361, 371, 380, 384, 386, 392, 414, 415, 416, 430, 436, 453, 456, 466, 474, 504, 520], "highest_longitudinal_frequency_at_gamma_cm-1": 549, "frequencies_at_zone_boundary_cm-1": {"q = (0, 0, 1/2)": [41, 41, 47, 47, 76, 76, 125, 125, 143, 143, 145, 145, 152, 152, 170, 170, 189, 189, 219, 219, 227, 227, 239, 239, 250, 250, 279, 279, 296, 296, 308, 308, 318, 318, 324, 324, 352, 352, 376, 376, 385, 385, 410, 410, 423, 423, 445, 445, 458, 458, 480, 480, 518, 518], "q = (1, 0, 0) ≡ (0, 1, 0)": [63, 66, 82, 98, 99, 104, 110, 116, 122, 124, 131, 150, 160, 165, 168, 170, 182, 186, 196, 209, 225, 226, 228, 237, 238, 261, 269, 286, 300, 300, 308, 312, 320, 321, 327, 338, 355, 360, 360, 385, 402, 407, 414, 420, 421, 429, 435, 438, 441, 458, 470, 502, 506, 512], "q = (1/2, 1/2, 0)": [68, 72, 89, 94, 97, 102, 113, 115, 118, 121, 136, 156, 157, 166, 169, 171, 183, 184, 192, 201, 208, 217, 229, 237, 240, 264, 268, 284, 293, 302, 305, 311, 320, 327, 338, 348, 350, 367, 376, 388, 388, 397, 400, 417, 419, 430, 436, 450, 452, 453, 466, 473, 517, 526], "q = (1/2, 1/2, 1/2)": [77, 80, 86, 87, 94, 101, 102, 108, 125, 126, 146, 146, 154, 166, 173, 179, 181, 184, 191, 197, 209, 214, 234, 237, 244, 260, 277, 283, 287, 300, 310, 311, 319, 321, 341, 347, 357, 363, 366, 380, 388, 399, 412, 414, 423, 431, 439, 446, 451, 453, 468, 473, 518, 524], "q = (1, 0, 1/2) ≡ (0, 1, 1/2)": [80, 80, 85, 85, 94, 94, 107, 107, 124, 124, 144, 144, 153, 153, 173, 173, 190, 190, 201, 201, 224, 224, 234, 234, 251, 251, 281, 281, 293, 293, 307, 307, 313, 313, 341, 341, 355, 355, 378, 378, 407, 407, 412, 412, 418, 418, 447, 447, 452, 452, 478, 478, 511, 511]}, "dispersion_cm-1": {"(ζ, 0, 0)": {"ζ = 0": [0, 0, 0, 76, 88, 100, 110, 116, 127, 132, 141, 155, 157, 163, 167, 177, 179, 199, 220, 224, 227, 229, 230, 240, 246, 256, 262, 295, 295, 297, 307, 312, 314, 320, 327, 327, 352, 361, 371, 380, 386, 392, 399, 415, 416, 417, 430, 453, 456, 466, 474, 476, 520, 547], "ζ = 1/2*": [74, 76, 84, 95, 102, 104, 107, 116, 118, 125, 133, 142, 148, 153, 165, 180, 183, 190, 199, 205, 211, 214, 229, 239, 247, 261, 273, 282, 294, 298, 304, 307, 313, 331, 336, 339, 352, 379, 381, 384, 392, 399, 403, 407, 411, 430, 441, 444, 453, 460, 463, 473, 516, 528], "ζ = 1": [63, 66, 82, 98, 99, 104, 110, 116, 122, 124, 131, 150, 160, 165, 168, 170, 182, 186, 196, 209, 225, 226, 228, 237, 238, 261, 269, 286, 300, 300, 308, 312, 320, 321, 327, 338, 355, 360, 360, 385, 402, 407, 414, 420, 421, 429, 435, 438, 441, 458, 470, 502, 506, 512]}, "(0, ζ, 0)": {"ζ = 0": [0, 0, 0, 76, 88, 100, 111, 116, 126, 139, 141, 157, 157, 163, 167, 176, 181, 198, 221, 224, 226, 229, 232, 240, 246, 255, 262, 294, 295, 297, 307, 312, 314, 319, 327, 330, 352, 361, 372, 380, 384, 392, 401, 414, 416, 430, 436, 453, 456, 466, 473, 504, 515, 520], "ζ = 1/2*": [40, 56, 72, 86, 91, 96, 112, 113, 120, 135, 139, 150, 159, 161, 161, 174, 176, 188, 207, 221, 225, 229, 239, 243, 248, 257, 268, 281, 297, 301, 306, 310, 314, 320, 332, 333, 348, 361, 363, 384, 395, 406, 411, 414, 417, 434, 435, 449, 449, 452, 473, 505, 509, 515], "ζ = 1": [63, 66, 82, 98, 99, 104, 110, 116, 122, 124, 131, 150, 160, 165, 168, 170, 182, 186, 196, 209, 225, 226, 228, 237, 238, 261, 269, 286, 300, 300, 308, 312, 320, 321, 327, 338, 355, 360, 360, 385, 402, 407, 414, 420, 421, 429, 435, 438, 441, 458, 470, 502, 506, 512]}, "(0, 0, ζ)": {"ζ = 0": [0, 0, 0, 76, 88, 101, 110, 116, 132, 133, 145, 155, 157, 163, 167, 176, 179, 198, 220, 221, 224, 229, 230, 240, 246, 256, 262, 294, 295, 297, 307, 312, 314, 320, 327, 327, 352, 361, 371, 380, 386, 389, 392, 415, 416, 430, 433, 453, 456, 466, 474, 490, 520, 527], "ζ = 1/4*": [21, 24, 37, 64, 73, 103, 115, 119, 135, 137, 146, 151, 154, 160, 168, 174, 182, 196, 219, 220, 225, 228, 233, 243, 244, 254, 267, 290, 296, 297, 307, 311, 315, 319, 326, 326, 350, 358, 373, 381, 382, 386, 402, 413, 419, 428, 437, 453, 454, 464, 475, 487, 518, 523], "ζ = 1/2": [41, 41, 47, 47, 76, 76, 125, 125, 143, 143, 145, 145, 152, 152, 170, 170, 189, 189, 219, 219, 227, 227, 239, 239, 250, 250, 279, 279, 296, 296, 308, 308, 318, 318, 324, 324, 352, 352, 376, 376, 385, 385, 410, 410, 423, 423, 445, 445, 458, 458, 480, 480, 518, 518]}}, "density_of_states": {"bin_width_cm-1": 40, "percent_of_modes": [0, 4, 10, 10, 10, 9, 7, 11, 8, 7, 10, 9, 3, 1]}, "mean_frequency_cm-1": 276, "mean_frequency_by_element_cm-1": {"Ag": 144, "Mg": 341, "Ni": 242, "F": 292}, "debye_temperature_of_the_mean_frequency_K": 529, "widest_gap_cm-1": 0, "zero_point_energy_meV_per_atom": 51.2, "vibrational_free_energy_meV_per_atom": {"50 K": 51, "100 K": 49, "200 K": 38, "298 K": 18, "600 K": -83, "1000 K": -275}, "vibrational_entropy_J_per_K_mol_atoms": {"50 K": 1.7, "100 K": 6.1, "200 K": 15.7, "298 K": 23.5, "600 K": 39.4, "1000 K": 51.8}, "isochoric_heat_capacity_J_per_K_mol_atoms": {"50 K": 3.6, "100 K": 9.8, "200 K": 17.8, "298 K": 21.1, "600 K": 23.9, "1000 K": 24.5}, "isochoric_specific_heat_at_298_K_J_per_g_K": 0.624, "mean_on_site_force_constant_N_per_m": {"Ag": 181, "Mg": 192, "Ni": 259, "F": 112}, "rms_displacement_along_one_axis_at_298_K_Å": {"Ag": 0.088, "Mg": 0.095, "Ni": 0.089, "F": 0.113}, "rms_displacement_along_one_axis_at_0_K_Å": {"Ag": 0.038, "Mg": 0.052, "Ni": 0.042, "F": 0.063}, "rms_displacement_by_axis_at_298_K_Å": {"Ag": {"a": 0.085, "b": 0.093, "c": 0.085}, "Mg": {"a": 0.088, "b": 0.089, "c": 0.106}, "Ni": {"a": 0.082, "b": 0.086, "c": 0.099}, "F": {"a": 0.108, "b": 0.11, "c": 0.119}}}, "ground_state": {"method": "r²SCAN+U", "program": "dft", "energy_above_hull_meV_per_atom": 45, "magnetic_order": "ferrimagnetic", "kind_of_order_is_decided_in_this_method": false}, "notes_on_the_results": {"notes": ["The zone's boundary is listed only where a wave doubles the cell. The softest mode there has 43% of its kinetic energy on F, 28% on Ag and 21% on Ni.", "The spectrum has no gap wider than 6 cm⁻¹.", "The remaining notes are on the crystal's structure and ground state.", "The crystal's relaxation began in space group P-31c with 18 atoms in the primitive cell, and didn't keep that symmetry.", "The magnetic order is undecided, since the lowest states are too close to rank with confidence.", "The gap depends on the order: in r²SCAN+U and on the same k-points, another state, with opposed spins and no net moment, has a gap that is 0.16 eV wider.", "The crystal has moments on Ag, which has no U, and in our tests on such compounds the gap in r²SCAN+U was typically a third of HSE06's."]}, "run_times": {"this_property": ["r²SCAN+U single point, 134 runs (spin-polarised): from 30 s (18 atoms, 256 k-points) to 4.5 min (36 atoms, 128 k-points) on 16 vCPUs, summing to 4.5 h.", "PBEsol+U single point, 2 runs (36 atoms, 24 k-points, spin-polarised): 30 to 38 s each on 4 vCPUs (AMD EPYC).", "PBEsol+U single point, 2 runs (spin-polarised): 16 s (18 atoms, 160 k-points) and 43 s (36 atoms, 90 k-points) on 16 vCPUs (AMD EPYC).", "PBEsol+U search for the lowest filling of the orbitals (36 atoms, 6 k-points, spin-polarised, light settings): 34 s on 4 vCPUs (AMD EPYC).", "PBEsol+U relaxation (36 atoms, 24 k-points, spin-polarised, 6 steps): 23 s on 16 vCPUs (AMD EPYC).", "PBEsol+U single point with band energies, 3 runs (18 atoms, 160 k-points, spin-polarised): from 15 s (bands at 28 k-points) to 21 s (bands at 51 k-points) on 16 vCPUs (AMD EPYC), summing to 54 s.", "PBEsol+U DFPT permittivity and Born charges with their ground state (18 atoms, 96 k-points, further k-points of its own for the field's response, spin-polarised): 1.8 min on 16 vCPUs (AMD EPYC).", "phonopy, phonon spectrum and thermal properties from given force constants (18 atoms): 8 s on 4 vCPUs (AMD EPYC).", "phonopy, phonon density of states from given force constants (18 atoms): 5 s on 4 vCPUs (AMD EPYC).", "phonopy, phonon dispersion from given force constants (18 atoms): 1 s on 4 vCPUs (AMD EPYC).", "Together these used 74 vCPU-hours."]}}